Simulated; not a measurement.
{"formula": "TiMnFeGe", "space_group": "F-43m", "property": "surface energy and work function", "of": {"face": "(1 1 0)", "termination": "TiMnFeGe, with TiMnFeGe at 2.13 Å beneath it as cut"}, "method": {"name": "r²SCAN on a slab", "program": "dft", "known_error": "In our r²SCAN tests on four faces of Fe and Ni, work functions were 0.25 to 1.0 eV too low, and Fe's mean surface energy matched measurement; other magnets' are untested."}, "notes": ["The slab was started in the crystal's magnetic order, and no other was tried at the face.", "The surface stress is rough: in our test on one face of a metal, it went from 0.8 to 1.9 N/m with the mesh and the thickness.", "The moments are sizes, for each element's outermost atoms, however deep those lie. Each is within a sphere whose radius is about 0.4 of its atom's shortest bond, so a change in that bond at the face changes the value by that alone.", "The cut breaks 15.6 Mn–Fe (3.01 Å), 15.6 Ti–Ge (3.01 Å), 7.8 Fe–Ge (2.61 Å), 7.8 Mn–Ge (2.61 Å), 7.8 Ti–Fe (2.61 Å) and 7.8 Ti–Mn (2.61 Å) bonds per nm², for the two new faces together.", "The slab is bare and stoichiometric. A learned potential (PET-OMat) chose its cut and starting positions, from which r²SCAN relaxed it. A reconstruction may have been missed, and no other thickness was tried.", "The remaining notes are on the crystal's structure and ground state.", "r²SCAN puts the magnetic metals Cr, Fe and Co too low in energy beside many of their compounds, so one that has been made can seem unstable, most of all where that element is among its competing phases.", "r²SCAN can give a metal moments that are too large, or that the real one lacks, and can choose the wrong order."], "values": {"surface_energy_J_per_m2": 1.59, "work_function_eV": 4.32, "tensile_surface_stress_averaged_over_directions_N_per_m": 2.0, "outer_atoms_move_out_from_slab_middle_A": {"Mn": 0.14, "Fe": -0.15, "Ti": -0.03, "Ge": -0.04}, "moment_within_spheres_of_topmost_atoms_μB": {"Ti": 1.14, "Mn": 3.79, "Fe": 2.58}, "their_moment_within_spheres_in_the_crystal_μB": {"Ti": 0.95, "Mn": 3.39, "Fe": 2.57}}, "structure": {"cell": {"a": 6.023}, "sites": [["Ti", "4a", 0, 0, 0], ["Mn", "4c", 0.25, 0.25, 0.25], ["Fe", "4d", 0.75, 0.75, 0.75], ["Ge", "4b", 0.5, 0.5, 0.5]], "relaxed_in": "r²SCAN", "starting_structure": "a calculated one from the Open Quantum Materials Database", "slab": {"atoms": 20, "thickness_A": 10.6, "surface_cell": {"a": 4.26, "b": 6.02, "gamma": 90.0}}}, "ground_state": {"method": "r²SCAN", "program": "dft", "energy_above_hull_meV_per_atom": 184, "magnetic_order": "ferrimagnetic"}, "run_times": {"this_property": ["The learned potential PET-OMat, first guess at the structure, which DFT may not use (4 atoms): 6 s on 4 vCPUs (AMD EPYC).", "The learned potential PET-OMat, screening and relaxations of candidate slabs, 3 runs (at most 96 atoms): from 30 s (1 face) to 83 s (8 faces) on 16 vCPUs, summing to 2.4 min.", "r²SCAN relaxation in a fixed cell, 3 runs (spin-polarised, cell with vacuum): from 21 s (12 atoms, 81 k-points, 5 steps) to 99 s (20 atoms, 54 k-points, 6 steps) on 16 vCPUs (Intel Xeon), summing to 3.0 min.", "r²SCAN single point, 3 runs (spin-polarised, cell with vacuum): from 23 s (12 atoms, 169 k-points) to 62 s (20 atoms, 117 k-points) on 16 vCPUs (Intel Xeon), summing to 2.4 min.", "r²SCAN single point, 3 runs (4 atoms, spin-polarised): from 93 s (3,718 k-points) to 5.3 min (3,627 k-points) on 4 vCPUs (Intel Xeon), summing to 9.2 min.", "Together these used 2.7 vCPU-hours.", "These runs were for 3 cuts of its faces together."]}}